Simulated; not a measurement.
{"formula": "YAlO3", "space_group": "Pnma", "property": "the elastic constants, and the bulk, shear and Young's moduli", "method": {"name": "small strains, starting from the crystal as relaxed in PBEsol", "program": "our DFT code", "run_in": "PBEsol", "as_run": ["Our DFT code strained the relaxed crystal, in PBEsol."], "in_general": "The cell is strained slightly along each independent direction, its atoms are relaxed, and the elastic constants are read from the stresses, in the ground state's own method and magnetic order. The moduli are Hill's means for a dense polycrystal at 0 K. They say how a perfect crystal gives at first, and nothing of when it yields or breaks. Our DFT code, VASP or ABINIT gives the forces and stresses, and our own scripts fit the constants to them. Outside our DFT code they also relax the atoms, and they correct VASP's stress for its cutoff."}, "notes": ["Our DFT code strained the relaxed crystal, in PBEsol."], "structure": {"cell": {"a": 5.328, "b": 7.364, "c": 5.163}, "sites": [["Y", "4c", 0.0555, 0.25, 0.4867], ["Al", "4a", 0, 0, 0], ["O", "4c", 0.4769, 0.25, 0.587], ["O", "8d", 0.2053, 0.5458, 0.7048]], "relaxed_in": "PBEsol", "starting_structure": "a calculated one from the Materials Project"}, "values": {"bulk_modulus_in_GPa": 203, "shear_modulus_in_GPa": 118, "Young's_modulus_in_GPa": 297}, "notes_on_the_results": {"notes": ["Elastic constants in GPa (atoms relaxed under strains of about 1%, x along a and y in the plane of a and b): C₁₁ = 307, C₁₂ = 134, C₁₃ = 133, C₂₂ = 344, C₂₃ = 141, C₃₃ = 368, C₄₄ = 136, C₅₅ = 103, C₆₆ = 161.", "A polycrystal, by Hill's mean: bulk modulus 203 GPa, shear modulus 118 GPa, Young's modulus 297 GPa, Poisson's ratio 0.26."]}, "run_times": {"this_calculation": ["Our DFT code, PBEsol relaxation in a fixed cell for the elastic constants, 6 runs (20 atoms, 96 k-points): from 6 s to 12 s (both of those: 4 steps) on 16 vCPUs, summing to 45 s.", "Our DFT code, PBEsol relaxation in a fixed cell for the elastic constants (20 atoms, 96 k-points, 2 steps): 6 s on 4 vCPUs (AMD EPYC).", "Together these used 12 vCPU-minutes."]}}